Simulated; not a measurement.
{"formula": "Mg3Rh3Zn", "space_group": "Cmmm", "property": "orbital make-up of the electronic states", "method": {"name": "r²SCAN, with Löwdin's projections of the states", "program": "our DFT code", "known_error": "In our tests on 61 crystals, our DFT code and VASP agreed within 0.05 eV on a centre and 1 point on a share nine times in ten, but another choice of orbitals often changes a share by 10 to 60% of itself, and typically moves a centre by 0.1 eV, or by 0.3 for an early metal's d and 0.7 for a metal's p."}, "notes": ["Our DFT code projects the states on free atoms' orbitals, made orthogonal by Löwdin's method, and our own script averages over energy, so counts and shares are approximate.", "A shell's centre is the mean energy of the middle 80% of its filled states, over all its element's atoms, and its marks are the means around their 10% and 90% points. Its count includes its share of the bonds, so a formally empty shell has one too.", "In our tests against measurement (in arXiv:1505.05245 and arXiv:2007.11150), r²SCAN put the d states of Zn and Cd 1.6 to 3.2 eV too high.", "Energies are from the Fermi level, and states are counted down to −12 eV, or −17 for Zn 3d. A shell may have gaps between its marks, so its centre is a mean and needn't be a level. Weight in a distant band can pull a mark far out, and the centre too.", "Densities of states are of both spins, and are converged to about 5%, except beside narrow peaks and in dips. Those at the Fermi level are averaged over about 0.1 eV, so beside a steep edge they take in its tail."], "caution": "Some of these results are doubtful; see the notes after them.", "values": {"filled_shells": {"Rh 4d": {"electrons_per_atom": 8.9, "centre_eV": -1.86, "lower_mark_eV": -3.5, "upper_mark_eV": -0.6}, "Zn 3d": {"electrons_per_atom": 10.0, "centre_eV": -6.73, "lower_mark_eV": -6.8, "upper_mark_eV": -6.4}}, "states_at_the_fermi_level_per_eV_per_atom": 0.38, "mean_states_per_eV_per_atom_in_ranges_from_the_fermi_level": {"−1.5 to 0 eV": 1.21, "−0.3 to 0 eV": 0.45, "0 to 0.3 eV": 0.36, "0 to 1.5 eV": 0.28}, "shares_at_the_fermi_level_percent": {"Rh 4d": 53, "Zn 3d": 1, "the rest": 47}, "states_at_the_fermi_level_per_eV_per_atom_of_its_element": {"Rh 4d": 0.47, "Zn 3d": 0.015}}, "structure": {"cell": {"a": 8.479, "b": 8.814, "c": 6.058}, "sites": [["Mg", "4g", 0.2476, 0, 0], ["Mg", "4h", 0.2712, 0, 0.5], ["Mg", "4i", 0, 0.2438, 0], ["Rh", "4k", 0, 0, 0.2627], ["Rh", "8m", 0.25, 0.25, 0.2586], ["Zn", "4j", 0, 0.2405, 0.5]], "relaxed_in": "r²SCAN", "starting_structure": "a calculated one from the Alexandria database"}, "ground_state": {"method": "r²SCAN", "program": "our DFT code", "energy_above_hull_meV_per_atom": 45, "magnetic_order": "none"}, "notes_on_the_results": {"notes": ["Within 1.5 eV of the Fermi level the density of states, per eV and atom and averaged over about 0.1 eV, is highest (1.73) at −0.80 eV. It stays above half of that from −2.98 to −0.43 eV, which reaches beyond those 1.5 eV. Within 1.5 eV of the Fermi level it is lowest (0.23) at +1.10 eV.", "The rest of the states lies in shells that aren't named, such as most elements' outer s, or in no orbital, as between the atoms. At the Fermi level it is so large that the named shells are a poor description. Most metals' empty p shells aren't projected on, so their neighbours' counts and shares take in part of that weight."]}, "run_times": {"this_property": ["Our DFT code, r²SCAN single point with density of states (14 atoms, 6×6×6 k-mesh, 11×11×11 k-mesh for the density of states): 28 s on 16 vCPUs (AMD EPYC)."]}}